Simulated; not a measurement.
{"formula": "InN", "space_group": "P6_3mc", "property": "the elastic constants, and the bulk, shear and Young's moduli, in a hybrid", "method": {"name": "small strains in a hybrid, starting from the crystal as relaxed in PBE0", "program": "dft", "run_in": "PBE0", "as_run": ["The DFT code strained the relaxed crystal in PBE0. Its stresses are corrected for a coarse k-mesh by runs of r²SCAN. r²SCAN has next to no gap there, so that correction is rough. With unscreened exchange a metal's shear constants may be further off."], "in_general": "The crystal is strained slightly along each independent direction, in the hybrid that relaxed it and its own magnetic order. Each cell's atoms are relaxed on a coarse k-mesh, and r²SCAN's change of stress on a fine one corrects for that, except in a magnetic or correlated insulator, or where a strain nearly closes r²SCAN's gap. The moduli are Hill's means at 0 K. The DFT code relaxes the crystal and each strained cell's atoms, and gives the stresses. Our own scripts combine them and fit the constants."}, "caution": "Some of these results are doubtful; see the notes after them.", "values": {"bulk_modulus_in_GPa": 145, "shear_modulus_in_GPa": 62, "Young's_modulus_in_GPa": 163}, "structure": {"cell": {"a": 3.536, "c": 5.7}, "sites": [["In", "2b", "1/3", "2/3", 0], ["N", "2b", "1/3", "2/3", 0.3796]], "relaxed_in": "PBE0", "starting_structure": "a measured one from the Crystallography Open Database"}, "notes_on_the_results": {"notes": ["The DFT code strained the relaxed crystal in PBE0. Its stresses are corrected for a coarse k-mesh by runs of r²SCAN. r²SCAN has next to no gap there, so that correction is rough. With unscreened exchange a metal's shear constants may be further off.", "Elastic constants in GPa (atoms relaxed under strains of about 2%, x along a and y in the plane of a and b): C₁₁ = 237, C₁₂ = 112, C₁₃ = 93.0, C₃₃ = 239, C₄₄ = 55.7.", "A polycrystal, by Hill's mean: bulk modulus 145 GPa, shear modulus 61.9 GPa, Young's modulus 163 GPa, Poisson's ratio 0.31.", "With 700 k-points on the coarse mesh in place of 486, the bulk and shear moduli are 145 and 61.9 GPa, and single strains' stiffnesses move by up to 1%.", "Held at the hybrid's lattice and not its own, and with its atoms relaxed, r²SCAN gives a bulk modulus of 147 GPa and a shear modulus of 56.2 GPa."], "on_the_method": {"caveats": ["With 700 k-points on the coarse mesh in place of 486, the bulk and shear moduli are 145 and 61.9 GPa, and single strains' stiffnesses move by up to 1%."]}}, "run_times": {"this_calculation": ["r²SCAN relaxation in a fixed cell for the elastic constants, 5 runs (4 atoms, 5,733 k-points): from 9 s (4 steps) to 99 s (5 steps) on 16 vCPUs, summing to 3.0 min.", "r²SCAN relaxation in a fixed cell for the elastic constants, with its SCF unconverged, 2 runs (4 atoms, 5,733 k-points, 1 step): 20 to 38 s each on 16 vCPUs (AMD EPYC).", "PBE0 relaxation in a fixed cell for the elastic constants, 4 runs (4 atoms, 486 k-points): from 55 s (3 steps) to 3.1 min (4 steps) on 16 vCPUs, summing to 8.0 min.", "r²SCAN single point for the elastic constants, 10 runs (4 atoms): from 2 s (486 k-points) to 8 s (5,733 k-points) on 4 vCPUs (AMD EPYC), summing to 48 s.", "r²SCAN single point for the elastic constants, 2 runs (4 atoms, 5,733 k-points): 12 to 15 s each on 16 vCPUs (AMD EPYC).", "PBE0 single point for the elastic constants, 4 runs (4 atoms, 700 k-points): 40 s to 1.7 min each on 16 vCPUs, summing to 4.4 min.", "Together these used 4.5 vCPU-hours."]}}